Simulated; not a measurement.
{"property": "capture of carriers at a defect's level", "host": "silicon", "formula": "Si", "space_group": "Fd-3m", "defect": "S on a site of Si", "symbol": "S_Si", "level": "(+1/0)", "series": ["Capture at the levels of S_Si in silicon", "Capture at the (+1/0) level of S_Si in silicon, alone and with a neighbouring defect", "Capture at the (+1/0) level of defects on a site of Si in silicon", "Capture at the (+1/0) level of S on a group-IV site, in several hosts"], "method": "Every value is calculated by DFT, and not measured, in our plane-wave PAW DFT code. Each is under its method's name: the screened hybrid HSE06; DD-r²SCAN, which is r²SCAN with a share of 1/ε∞ = 0.089 of unscreened exact exchange; the middle-range hybrid HISS; or plain r²SCAN, whose gap is too narrow. The cell has 216 sites, on r²SCAN's lattice, with a shifted 2×2×2 k-mesh and smooth cutoffs centred on 300 eV (HSE06 and HISS) and 330 eV (DD-r²SCAN and r²SCAN). Each charge's start came from a search of many sites, shapes and spins in r²SCAN and HSE06, on an earlier build. HSE06 relaxed those starts. To find two states that a downhill path joins, one charge's structure is then given the other charge and relaxed. Each method relaxed both states at those spins, and followed each along the line through the minima, with closed shells kept unpolarised. Lower electronic states were searched for at both minima's structures, and not at the other points. The points take a looser SCF tolerance than the default, which moved a test's energy by under 0.2 meV. Where the carrier leaves its orbital on the defect, the difference of the two curves is extended as a straight line. Levels have Kumagai and Oba's correction (Phys. Rev. B 89, 195205), and count from that method's own band edges. Cross-sections follow Alkauskas, Yan and Van de Walle (Phys. Rev. B 90, 075202), on each method's anharmonic curves. All take HSE06's electron–phonon coupling with the bands within 26 meV of the edge, uncorrected for the cell's charge, and a point charge's Sommerfeld factor at HSE06's harmonic mean mass. That analysis is by our own code. There is no spin–orbit coupling, dispersion term, vibrational entropy or narrowing of the gap by vibrations.", "lab_check": {"result": "This kind missed most of the marks that were set before it was compared with measurements. Only its levels passed. The figures are HSE06's, mostly for Si, Ge and GaN, and no gate oxide or silicon nitride was checked.", "levels": "Passed in HSE06 and DD-r²SCAN, and missed in the other two. 55 of 57 were found, and missed by 0.13 eV on average (10% of the gap), and by up to 0.67. DD-r²SCAN's missed by 0.13, HISS's by 0.18 and r²SCAN's by 0.28. Differences within a host missed by 0.14 eV, which is 90% of their mean size, though those over 0.2 eV had the right sign in 93% of pairs. The only three in oxides (Ga₂O₃ and ZnO) were all about 0.4 eV too shallow (34 to 71% of their depth). HSE06's gaps of GaN and AlN are 8% too narrow, and the other hybrids' 5 to 16% too wide. Oxides' gaps may be further off.", "relaxation_energies": "Missed. 20 were too large by 0.17 eV on average (53% of the measured mean), as an offset and not a factor, and the other hybrids' were larger still. In GaN about 0.07 eV of that comes from how the measured ones are defined. Changes within a host were good to 28%, and those over 0.1 eV had the right sign in 96% of pairs. Ten phonon energies were 37% too low, largely as they leave out the ions beyond the cell.", "light": "Missed. All 16 energies were too low, by 0.45 eV on average (17%; DD-r²SCAN's missed by 12% and HISS's by 11%) and by up to 1.3 in ZnO, though changes over 0.2 eV within a host all had the right sign. Ten widths in GaN were within 11% on average, but their order was unreliable.", "cross_sections": "Missed badly. 30 of 44 got a value. The 16 that release under three times their relaxation energy were off by a median factor of 10, and by up to 10⁵. The other 14 were off by a median factor of about 6,000, and by up to 10¹⁰ or more, nearly all too low, as were all 7 at attractive centres.", "barriers": "Missed. The cross-sections' own had a value for only 11, which missed by 0.02 eV on average, or as much as their size. Of the 16 classical barriers on the curves, 8 were under 0.1 eV, and the rest were 0.12 to 2.3 eV. So a high barrier or a small cross-section here doesn't show that the real capture is slow."}, "known_error": "A random sample, of 69 levels of 25 defects, was repeated in HSE06 in a cell about twice as large, at one k-point. In gaps over 2 eV the levels moved by 0.3% of the gap on average, the relaxation energies by 1.5% of their mean and the barriers by 5% of theirs. In narrower gaps those were 1.3%, 7% and 27%, the last mostly in a few cases. Cross-sections typically moved under twofold, but at worst by over 10⁵ (in Ge). By the later, fuller set of those repeats, about one in nine distances between the minima, and one in seven Huang–Rhys factors, moved by 10% or more. Searching 26 crossings in all coordinates changed their barriers by about 20% of their mean, and lowered 5 by over 0.1 eV. In a small cell, VASP's HSE06 repeated 172 sums of the two relaxation energies to 0.3% of their mean in the wider gaps, and to 0.5% in the narrower. In one more it ended in another electronic state, and was 55% higher. A barrier that rests on an extended curve is rough. Searching 61 defects again, with three times the random moves, found a lower state at 7 of their 183 stable charges (4%).", "definitions": "Q is the mass-weighted distance along the straight line from the higher charge's minimum (x = 0) to the lower's (x = 1). A charge's relaxation energy is its energy at the other's structure above its own minimum. Its phonon energy is from the cell's curvature along Q about that minimum, and its Huang–Rhys factor counts the phonons in its relaxation. A barrier on the curves is the least classical energy at which the two states meet, with the carrier at its band's edge. Tunnelling or a crossing off the line can make a real activation energy far lower, and a repulsive centre's field adds to it. Marcus's is (released − λ)²/4λ, for the mean relaxation energy λ, where the two are within twofold. A capture is inverted if it releases more than the final charge's relaxation energy. Light's energies are vertical ones, between the level and that band's edge. They're given where they lie in the gap and both charges keep the carrier on the defect, and don't show that it glows. A width is at half height, for a Gaussian. It takes one vibration along the line for all those in the cell, and so is narrower than they would give wherever soft and stiff ones both take part. A cross-section is for direct capture by many phonons alone, into one final structure, and is the coefficient over √(3kT/m), with the density-of-states mass. It leaves out capture through excited or hydrogen-like states, other vibrations, Auger capture and light, so a real one can be far larger. The carrier is taken to be in its band, though many oxides trap holes by themselves. A host's atom between the sites, with an empty site beside it, has sometimes just swung aside by about 1 Å, with its bonds whole. A small v is a vacancy.", "band_gap_eV": {"HSE06": 1.14, "DD-r²SCAN": 1.15, "HISS": 1.42, "r²SCAN": 0.77}, "level_above_valence_band_eV": {"HSE06": 0.9, "DD-r²SCAN": 0.86, "HISS": 1.19, "r²SCAN": 0.58}, "distance_between_the_minima_u½Å": {"HSE06": 0.35, "DD-r²SCAN": 0.35, "HISS": 0.34, "r²SCAN": 0.32}, "longest_move_of_an_atom_Å": {"HSE06": 0.02, "DD-r²SCAN": 0.02, "HISS": 0.02, "r²SCAN": 0.02}, "states": [{"charge": 1, "net_spin_μB": 1, "structure_in_HSE06": "One S lies on a 4-fold site of Si, with 4 Si at 2.44 to 2.45 Å.", "relaxation_energy_eV": {"HSE06": 0.02, "DD-r²SCAN": 0.02, "HISS": 0.02, "r²SCAN": 0.02}, "phonon_energy_meV": {"HSE06": 36, "DD-r²SCAN": 37, "HISS": 38, "r²SCAN": 36}, "Huang_Rhys_factor": {"HSE06": 0.55, "DD-r²SCAN": 0.54, "HISS": 0.52, "r²SCAN": 0.46}}, {"charge": 0, "net_spin_μB": 0, "structure_in_HSE06": "One S lies on a 4-fold site of Si, with 4 Si at 2.45 to 2.46 Å.", "relaxation_energy_eV": {"HSE06": 0.02, "DD-r²SCAN": 0.02, "HISS": 0.02, "r²SCAN": 0.02}, "phonon_energy_meV": {"HSE06": 36, "DD-r²SCAN": 37, "HISS": 37, "r²SCAN": 36}, "Huang_Rhys_factor": {"HSE06": 0.54, "DD-r²SCAN": 0.54, "HISS": 0.51, "r²SCAN": 0.45}}], "electron_capture": {"reaction": "S_Si(+1) + e⁻ → S_Si(0)", "centre": "attractive", "energy_released_eV": {"HSE06": 0.23, "DD-r²SCAN": 0.29, "HISS": 0.22, "r²SCAN": 0.19}, "barrier_rests_on_an_extended_curve_in": "HSE06, DD-r²SCAN, HISS and r²SCAN", "barrier_on_the_curves_eV": {"HSE06": 0.85, "DD-r²SCAN": 1.34, "HISS": 0.79, "r²SCAN": 0.73}, "Marcus's_barrier_eV": {"HSE06": 0.58, "DD-r²SCAN": 0.91, "HISS": 0.54, "r²SCAN": 0.48}, "emitted_light_eV": {"HSE06": 0.21, "DD-r²SCAN": 0.27, "HISS": 0.2, "r²SCAN": 0.18}, "its_width_at_0_K_eV": {"HSE06": 0.06, "DD-r²SCAN": 0.06, "HISS": 0.06, "r²SCAN": 0.06}, "absorbed_light_that_frees_the_carrier_eV": {"HSE06": 0.25, "DD-r²SCAN": 0.31, "HISS": 0.24, "r²SCAN": 0.21}, "doubts_on_the_cross_section": "In HSE06 the capture releases over three times its relaxation energy, where one vibration gives far too little, and other routes usually take over. An attractive centre often captures much faster through its hydrogen-like states.", "direct_multiphonon_cross_section_at_300_K_cm²": {"HSE06": 1e-16, "DD-r²SCAN": 4.3e-18, "HISS": 1.9e-16, "r²SCAN": 4.2e-16}, "its_range_among_the_hybrids_in_decades": 1.6, "in_HSE06": {"coupling_eV_per_u½Å": 0.041, "coupling_taken_at": "S_Si(0)", "Sommerfeld_factor_at_300_K": 7.4, "coefficient_at_300_K_cm³_per_s": 2.1e-09, "cross_section_cm²": {"150 K": 7.4e-17, "450 K": 1.8e-16}, "its_activation_energy_near_300_K_eV": 0.03}}, "hole_capture": {"reaction": "S_Si(0) + h⁺ → S_Si(+1)", "centre": "neutral", "energy_released_eV": {"HSE06": 0.9, "DD-r²SCAN": 0.86, "HISS": 1.19, "r²SCAN": 0.58}, "barrier_on_the_curves_eV": {"HSE06": "over 2.5", "DD-r²SCAN": "over 2.5", "HISS": "over 2.5", "r²SCAN": "over 2.5"}, "Marcus's_barrier_eV": {"HSE06": "over 2.5", "DD-r²SCAN": "over 2.5", "HISS": "over 2.5", "r²SCAN": "over 2.5"}, "emitted_light_eV": {"HSE06": 0.88, "DD-r²SCAN": 0.84, "HISS": 1.17, "r²SCAN": 0.56}, "its_width_at_0_K_eV": {"HSE06": 0.06, "DD-r²SCAN": 0.06, "HISS": 0.06, "r²SCAN": 0.06}, "absorbed_light_that_frees_the_carrier_eV": {"HSE06": 0.92, "DD-r²SCAN": 0.88, "HISS": 1.21, "r²SCAN": 0.6}, "doubts_on_the_cross_section": "In HSE06 the capture releases over three times its relaxation energy, where one vibration gives far too little, and other routes usually take over. The coupling along the line is very weak, as it is where symmetry forbids it, so other vibrations, or a band just past the edge, may carry the capture.", "direct_multiphonon_cross_section_at_300_K_cm²": {"HSE06": "under 1e-24", "DD-r²SCAN": "under 1e-24", "HISS": "under 1e-24", "r²SCAN": "under 1e-24"}, "in_HSE06": {"coupling_eV_per_u½Å": 0.0003, "coupling_taken_at": "S_Si(+1)", "Sommerfeld_factor_at_300_K": 1.0}}, "agreement_between_methods": {"the_level_lies": {"in the gap's upper half": "HSE06, DD-r²SCAN, HISS and r²SCAN"}, "the_lower_barrier_on_the_curves_is": {"the electron's": "HSE06, DD-r²SCAN, HISS and r²SCAN"}, "the_electron's_capture_is": {"inverted": "HSE06, DD-r²SCAN, HISS and r²SCAN"}, "the_hole's_capture_is": {"inverted": "HSE06, DD-r²SCAN, HISS and r²SCAN"}, "range_of_λ_among_the_hybrids_as_percent_of_its_mean": 2}, "atoms_in_HSE06": {"orbital_that_takes_the_carrier": "By Löwdin's projections at x = 0.5 and one k-point, which can make like atoms differ, it has 12% on Si3 (mostly p), 12% on Si2 (mostly p), 12% on Si4 (mostly p), 9% on S1 (mostly s) and 9% on Si1 (mostly p), and 11% on the half of the atoms that is furthest from the defect.", "bonds_and_near_distances_that_change_most_Å_from_+1_to_0": ["Si1–S1 2.443 → 2.463", "Si2–S1 2.444 → 2.459", "Si3–S1 2.444 → 2.459", "Si5–Si1 2.349 → 2.336", "Si6–Si1 2.349 → 2.336", "Si7–Si2 2.349 → 2.336"], "columns": "atom | place at x = 0, in Å from the defect's middle | move to x = 1, in Å | moments at x = 0 and 1, in μB", "nearest_atoms": ["S1 | 0.00 0.00 0.00 | 0.00 0.00 0.00 | 0.06 0.00", "Si1 | -1.41 1.41 -1.41 | -0.01 0.01 -0.01 | 0.10 0.00", "Si2 | -1.41 -1.41 1.41 | -0.01 -0.01 0.01 | 0.10 0.00", "Si3 | 1.41 1.41 1.41 | 0.01 0.01 0.01 | 0.10 0.00", "Si4 | 1.41 -1.41 -1.41 | 0.01 -0.01 -0.01 | 0.10 0.00", "Si5 | 0.03 2.73 -2.73 | -0.01 0.00 0.00 | 0.01 0.00", "Si6 | -2.73 -0.03 -2.73 | 0.00 0.01 0.00 | 0.01 0.00", "Si7 | 0.03 -2.73 2.73 | -0.01 0.00 0.00 | 0.01 0.00"]}, "curves_in_HSE06": {"columns": "x | Q in u½Å | the cell's energy in eV above its own minimum, of S_Si(+1) | of S_Si(0). Brackets mark a point that the curve leaves out, as one charge's electrons are changing their state there or before it, and a dash one that wasn't obtained.", "points": ["-11.73 | -4.16 | 2.584 | (2.870)", "-8.53 | -3.02 | 1.393 | (1.656)", "-5.54 | -1.96 | 0.595 | 0.800", "-2.65 | -0.94 | 0.138 | 0.255", "0.00 | 0.00 | 0.000 | 0.019", "0.50 | 0.18 | 0.005 | 0.005", "1.00 | 0.35 | 0.020 | 0.000", "3.67 | 1.30 | 0.271 | 0.143", "6.47 | 2.29 | 0.852 | 0.605", "9.28 | 3.29 | 1.771 | 1.405", "12.20 | 4.33 | 3.096 | 2.605"]}, "host_crystal": {"primitive_cell_Å": ["0.0000 2.7221 -2.7221", "-2.7221 -2.7221 0.0000", "0.0000 2.7221 2.7221"], "supercell_matrix": [[-3, -6, -3], [-3, 0, 3], [-3, 0, -3]], "nearest_image_Å": 16.3, "means_over_directions_in_HSE06": {"optical_permittivity": 11.22, "static_permittivity": 11.2}, "masses_of_one_band_and_valley_in_HSE06": {"electron": {"density_of_states": 0.32, "harmonic_mean": 0.26}, "hole": {"density_of_states": 0.57, "harmonic_mean": 0.22}}}, "run_times": ["HSE06 relaxation and search for lower electronic states in our DFT code, 3 runs (216 atoms): 28 to 43 s each on one H200.", "HSE06 in our DFT code: both charges' relaxations, the points of both curves, and the searches for lower electronic states (216 atoms): 224 s on one H200.", "HSE06 relaxation of the perfect supercell, and band edges in the primitive cell, in our DFT code (216 atoms): 23 s on one H200.", "HSE06 electron–phonon couplings with the band edges in our DFT code (216 atoms): 214 s on one H200.", "DD-r²SCAN in our DFT code: both charges' relaxations, the points of both curves, and the searches for lower electronic states (216 atoms): 300 s on one H200.", "DD-r²SCAN relaxation of the perfect supercell, and band edges in the primitive cell, in our DFT code (216 atoms): 18 s on one H200.", "HISS in our DFT code: both charges' relaxations, the points of both curves, and the searches for lower electronic states (216 atoms): 227 s on one H200.", "HISS relaxation of the perfect supercell, and band edges in the primitive cell, in our DFT code (216 atoms): 29 s on one H100.", "r²SCAN in our DFT code: both charges' relaxations, the points of both curves, and the searches for lower electronic states (216 atoms): 963 s on 32 vCPUs (AMD EPYC).", "r²SCAN relaxation of the perfect supercell, and band edges in the primitive cell, in our DFT code (216 atoms): 31 s on 32 vCPUs (AMD EPYC)."]}